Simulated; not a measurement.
{"series": "surface segregation, as the crystal changes (dopant: As; its sublattice: anion sites; face: (001)-2×4 with mixed dimers; cover: none)", "what_changes": "the crystal", "about": "These values are gathered from the members' own records, and the series may have further members that aren't given here. A pair of members is compared in the methods that have both. The methods disagree on it if two put it in opposite orders, each by more than any stated margin, and it's otherwise too close to tell if one is within that margin. Signs are counted likewise. A percentage is null where the mean size is within the margin. Agreement between methods doesn't show that they're right.", "quantities": [{"quantity": "the segregation energy from a deep layer to the lowest site in the outermost layer of the atoms that it replaces, with any cover left in place, in eV", "methods_and_checks": ["Plane-wave PAW DFT on slabs in the DFT code, with no zero-point terms. The structures were relaxed with r²SCAN+rVV10, and any other method is a single point on those. This sort of step missed our check against measurements. Against 6 measured segregation enthalpies on Si(001) and Ge(001), r²SCAN+rVV10 was off by 0.29 eV on average (53% of their mean size), and too low in 4. On the same structures the error was 0.30 eV (53%) in HSE06-D3(BJ), 0.26 eV (47%) in rev-vdW-DF2, 0.28 eV (51%) in RPBE. Of 9 differences over 0.3 eV between those cases, r²SCAN+rVV10 had the right sign in 8, and was off by 0.39 eV (72%) on average. The references are all one laboratory's, from growth that may not have reached equilibrium, and no compound was checked. RPBE has no dispersion term, so can put a state that dispersion binds, as it does a large adsorbed molecule, far too high. The methods' agreement is therefore also counted without it. "], "members": [{"member": "GaP", "r²SCAN+rVV10": -0.33, "HSE06-D3(BJ)": -0.3, "rev-vdW-DF2": -0.36, "RPBE": -0.38, "ωB97M-V": -0.31}, {"member": "InP", "r²SCAN+rVV10": -0.25, "HSE06-D3(BJ)": -0.24, "rev-vdW-DF2": -0.28, "RPBE": -0.29, "ωB97M-V": -0.25}], "agreement": {"margin": 0.03, "all methods but RPBE": {"on_each_member's_sign": {"agree": 2, "disagree": 0}, "on_each_pair's_order": {"agree": 1, "disagree": 0}}, "all methods": {"on_each_member's_sign": {"agree": 2, "disagree": 0}, "on_each_pair's_order": {"agree": 1, "disagree": 0}}, "HSE06-D3(BJ) against r²SCAN+rVV10": {"on_each_member's_sign": {"agree": 2, "disagree": 0}, "on_each_pair's_order": {"agree": 1, "disagree": 0}, "mean_difference": 0.02, "mean_absolute_difference_as_percent_of_the_mean_size": 6.9, "mean_absolute_difference_in_changes_between_members_as_percent_of_their_mean_size": 25.0}, "rev-vdW-DF2 against r²SCAN+rVV10": {"on_each_member's_sign": {"agree": 2, "disagree": 0}, "on_each_pair's_order": {"agree": 1, "disagree": 0}, "mean_difference": -0.03, "mean_absolute_difference_as_percent_of_the_mean_size": 10.3, "mean_absolute_difference_in_changes_between_members_as_percent_of_their_mean_size": 0.0}, "ωB97M-V against r²SCAN+rVV10": {"on_each_member's_sign": {"agree": 2, "disagree": 0}, "on_each_pair's_order": {"agree": 1, "disagree": 0}, "mean_difference": 0.01, "mean_absolute_difference_as_percent_of_the_mean_size": 3.4, "mean_absolute_difference_in_changes_between_members_as_percent_of_their_mean_size": 25.0}, "RPBE against r²SCAN+rVV10": {"on_each_member's_sign": {"agree": 2, "disagree": 0}, "on_each_pair's_order": {"agree": 1, "disagree": 0}, "mean_difference": -0.045, "mean_absolute_difference_as_percent_of_the_mean_size": 15.5, "mean_absolute_difference_in_changes_between_members_as_percent_of_their_mean_size": 12.5}}}, {"quantity": "the segregation energy from a deep layer to the lowest site in the second outermost layer of the atoms that it replaces, with any cover left in place, in eV", "methods_and_checks": ["Plane-wave PAW DFT on slabs in the DFT code, with no zero-point terms. The structures were relaxed with r²SCAN+rVV10, and any other method is a single point on those. This sort of step missed our check against measurements. Against 6 measured segregation enthalpies on Si(001) and Ge(001), r²SCAN+rVV10 was off by 0.29 eV on average (53% of their mean size), and too low in 4. On the same structures the error was 0.30 eV (53%) in HSE06-D3(BJ), 0.26 eV (47%) in rev-vdW-DF2, 0.28 eV (51%) in RPBE. Of 9 differences over 0.3 eV between those cases, r²SCAN+rVV10 had the right sign in 8, and was off by 0.39 eV (72%) on average. The references are all one laboratory's, from growth that may not have reached equilibrium, and no compound was checked. RPBE has no dispersion term, so can put a state that dispersion binds, as it does a large adsorbed molecule, far too high. The methods' agreement is therefore also counted without it. "], "members": [{"member": "GaP", "r²SCAN+rVV10": -0.15, "HSE06-D3(BJ)": -0.14, "rev-vdW-DF2": -0.16, "RPBE": -0.15, "ωB97M-V": -0.15}, {"member": "InP", "r²SCAN+rVV10": -0.1, "HSE06-D3(BJ)": -0.1, "rev-vdW-DF2": -0.11, "RPBE": -0.1, "ωB97M-V": -0.11}], "agreement": {"margin": 0.03, "all methods but RPBE": {"on_each_member's_sign": {"agree": 2, "disagree": 0}, "on_each_pair's_order": {"agree": 1, "disagree": 0}}, "all methods": {"on_each_member's_sign": {"agree": 2, "disagree": 0}, "on_each_pair's_order": {"agree": 1, "disagree": 0}}, "HSE06-D3(BJ) against r²SCAN+rVV10": {"on_each_member's_sign": {"agree": 2, "disagree": 0}, "on_each_pair's_order": {"agree": 1, "disagree": 0}, "mean_difference": 0.005, "mean_absolute_difference_as_percent_of_the_mean_size": 4.0, "mean_absolute_difference_in_changes_between_members_as_percent_of_their_mean_size": 20.0}, "rev-vdW-DF2 against r²SCAN+rVV10": {"on_each_member's_sign": {"agree": 2, "disagree": 0}, "on_each_pair's_order": {"agree": 1, "disagree": 0}, "mean_difference": -0.01, "mean_absolute_difference_as_percent_of_the_mean_size": 8.0, "mean_absolute_difference_in_changes_between_members_as_percent_of_their_mean_size": 0.0}, "ωB97M-V against r²SCAN+rVV10": {"on_each_member's_sign": {"agree": 2, "disagree": 0}, "on_each_pair's_order": {"agree": 1, "disagree": 0}, "mean_difference": -0.005, "mean_absolute_difference_as_percent_of_the_mean_size": 4.0, "mean_absolute_difference_in_changes_between_members_as_percent_of_their_mean_size": 20.0}, "RPBE against r²SCAN+rVV10": {"on_each_member's_sign": {"agree": 2, "disagree": 0}, "on_each_pair's_order": {"agree": 1, "disagree": 0}, "mean_difference": 0.0, "mean_absolute_difference_as_percent_of_the_mean_size": 0.0, "mean_absolute_difference_in_changes_between_members_as_percent_of_their_mean_size": 0.0}}}]}